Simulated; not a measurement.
{"title": "F₂ breaking its F–F bond, on bare rutile GeO₂(110)", "sort": "an etchant's dissociation", "process": "chemical etching, by neutral molecules or atoms in a vacuum, with no ions, light or solvent", "equation": "the surface + F₂(g) → F (on 1 Ge) + F (on 1 O)", "notation": "A star marks an atom that is bound to the rest of the solid, a dot a dangling bond, and (g) one molecule or atom in the gas.", "surface": "bare rutile GeO₂(110).", "molecules": ["F₂, fluorine"], "series": [{"series": "A molecule breaks one of its bonds on a bare surface (the surface: bare rutile GeO₂(110))", "what_changes": "the etchant", "here": "F₂"}, {"series": "A molecule breaks one of its bonds on a bare surface (the etchant: F₂)", "what_changes": "the surface and its site", "here": "bare rutile GeO₂(110)"}], "method": {"slab": "The slab was cut from the bulk crystal, with 4 trilayers, of which the lowest 2 are held. Its back is bare and relaxed. For this record DFT relaxed all but the 72 held atoms of the slab's 144 (Ge₄₈O₉₆), in a periodic cell of 10.62 by 10.62 Å at 72° (1.07 nm²) that is 27.5 Å high. The cell's sides and the held atoms' places were set beforehand, with our DFT code, another plane-wave PAW code.", "dft": "Plane-wave PAW DFT in VASP 6.6.1, with a cutoff of 500 eV, the Γ point alone, Gaussian smearing of 0.01 eV and a dipole correction. Each gas is one molecule in a box, at the same cutoff. The PAW datasets are VASP's F_GW_new, Ge_d and O_GW_new, whose projectors are applied in real space on slabs. Structures were converged on r²SCAN+rVV10's own forces, to 0.03 eV/Å unless a doubt says otherwise, by our optimiser, in which a learned potential only chooses the next point. Each energy is then a single point from a fresh start, with its total moment held at a whole number. Where a closed shell on a slab had orbitals that polarise easily, or a narrow gap, a start with opposed moments was tried too, and a triplet if that won, if the gap was narrow or, in r²SCAN+rVV10, if one atom had filled and empty levels close together. A molecule with a small gap was tried at other total moments. Other methods began from r²SCAN+rVV10's moments, and on a slab kept an open shell's total. The lowest state is given, and that search can miss a lower one. The values in HSE06-D3(BJ), rev-vdW-DF2 and RPBE are such single points on r²SCAN+rVV10's structures, and not those methods' own minima or saddles. RPBE has no dispersion term, so can put a state that dispersion binds, as it does a large adsorbed molecule, far too high. Short launches in RPBE start each run, seed its spins, and print the charges of r²SCAN+rVV10's orbitals, which they then hold still. Their energies and forces, of which VASP can warn, aren't used. HSE06's exact exchange is on VASP's coarser grid (PRECFOCK = Fast), which by an estimate puts about 1% of such cases off by 0.02 to 0.05 eV, or over 10% of a small value.", "search": "Paths were searched with the potential PET-MAD (PET-MAD-S 1.6, learned from r²SCAN without spin), with D3(BJ) added. From 1 choice of reacting atoms it relaxed 95 poses with the bonds half made, tried to climb from 1 of them to saddles, and drove the bonds from 10 other starts, and found 10 paths, repeats included. One of the lowest paths was then tried in DFT. A lower path, or another reaction altogether, may exist. Any barrier between the gas and the path's start wasn't searched for in DFT. Beside those counts, a second search from 21 new starts, with another learned potential, offered DFT one further path. The lowest product was also sought by a second search, from new starts.", "zero_point_terms": "They are harmonic, from the vibrations of 11 atoms at and around the reacting bonds, with all the others held. DFT's are from central differences of 0.03 Å, which soften the turning of an X–H, so that a free H₂'s or HF's reads up to about 200i cm⁻¹. "}, "known_errors": ["This sort of step hasn't been checked against measurements. Where 17 saddles from the same search were set against experiments, mostly for small molecules on silicon and metals, r²SCAN+rVV10's energy from the gas was off by 0.38 eV on average (70% of their mean size), and too low in 16. These checks, and any counts of repeated searches, are from calculations in our DFT code, another code. The quickest 26 of 28 steps that were searched afresh in both codes had the same sort of outcome, though in one a search found only a part of the path. Their r²SCAN+rVV10 barriers and other energies differed by a mean 0.018 eV (under 2%), and by at most 0.05 eV but for two reaction energies (0.13 and 0.28 eV), whose searches probably found different products. The other 2 weren't compared.", "In a random 44 steps with a whole barrier, a harder search from another seed moved that by a mean 0.04 eV (3%), and lowered no highest saddle by over 0.05 eV, but in two it found only a barrier 0.3 or 0.5 eV (5 or 48%) higher. Of eight with a partial or stray path, it lowered one by 1.05 eV (75% of those barriers' mean). Of 11 with no barrier, it gave a saddle in one. ", "Energies are electronic ones, extrapolated to no smearing, with no zero-point, thermal or entropy terms and no spin–orbit coupling. They hold for this slab and coverage, and the slab's size wasn't varied for this case."], "doubts": ["Binding on this face changes with the number of layers. On the bare slab, split water is bound about 0.1 eV (7%) more weakly than with five or six."], "reacting_bonds": {"mechanism_searched": "One F–F bond parts. The halves were drawn towards open atoms of the surface, but are free to end anywhere, or to part further.", "site_and_mechanism": "with F drawn to Ge and F to O", "bonds_to_break": ["F145–F146"], "pairs_that_the_search_drew_together": ["Ge115–F145", "O139–F146"]}, "outcome": "No barrier was found along this path. DFT followed it downhill to the reacted state. It starts 0.10 eV below the reactants apart, with the gas's nearest atom 2.9 Å from one of the surface's. The gas can also stay whole, as the adsorbed complex, and the barrier from that is unknown. The lowest product found is another form of F (on 1 Ge) + F (on 1 O).", "values": [{"quantity": "barrier from the path's start to its end", "definition": "No saddle was found, in r²SCAN+rVV10. The other methods didn't test that.", "eV": {"r²SCAN+rVV10": 0.0}}, {"quantity": "adsorption energy", "definition": "The energy of the adsorbed complex less that of the reactants apart. It's negative where the gas binds, before it reacts. Only places near the reacting sites were searched.", "eV": {"r²SCAN+rVV10": -0.3, "HSE06-D3(BJ)": -0.12, "rev-vdW-DF2": -0.19, "RPBE": 0.16}, "agreement": "The slab's 3 methods with dispersion agree on the sign, and span 0.18 eV, or 60% of r²SCAN+rVV10's value. RPBE, without dispersion, has the opposite sign to r²SCAN+rVV10.", "zero_point_term_to_add_eV": {"r²SCAN+rVV10": 0.02}}, {"quantity": "reaction energy", "definition": "The energy of the path's end less that of the reactants apart. It's negative where the step releases energy. The product is the minimum in which this path ends, and may not be the lowest.", "eV": {"r²SCAN+rVV10": -2.56, "HSE06-D3(BJ)": -2.33, "rev-vdW-DF2": -2.24, "RPBE": -1.61}, "agreement": "The slab's 3 methods with dispersion agree on the sign, and span 0.32 eV, or 12% of r²SCAN+rVV10's value. RPBE, without dispersion, has the same sign as r²SCAN+rVV10.", "zero_point_term_to_add_eV": {"r²SCAN+rVV10": 0.06}}, {"quantity": "reaction energy to the lowest product found", "definition": "The energy of the same bond's splitting, to the lowest product of a separate search over sites and conformers, which a learned potential proposed and DFT relaxed. No path to that product was calculated. This case's series take this value. Its route or site: with F drawn to Ge and F to O. In it Ge115 is bonded to F145, O127, O132, O133, O138 and O103; O139 is bonded to F146, Ge121 and Ge126; F145 is bonded to Ge115; F146 is bonded to O139.", "eV": {"r²SCAN+rVV10": -2.66, "HSE06-D3(BJ)": -2.43, "rev-vdW-DF2": -2.34, "RPBE": -1.71}, "agreement": "The slab's 3 methods with dispersion agree on the sign, and span 0.32 eV, or 12% of r²SCAN+rVV10's value. RPBE, without dispersion, has the same sign as r²SCAN+rVV10."}], "states": {"about": "All of these are r²SCAN+rVV10's, unless a key names another method. An atom's number is its place in the cell, and a bonded neighbour is any atom within about 1.3 times the sum of the covalent radii, which at a saddle can be a mere contact. Energies count from the surface before the step, with any arriving gas far away. A slab's gap and edges are those of the whole thin slab at its k-points, surface states and underside included, so they aren't the material's own. Where a molecule has no bound empty level, its LUMO is a state of its box. The dipole is the whole cell's, and is positive where its positive end is on top. Bader's charges are from VASP's smooth valence density, in basins that critic2 found, and in tests lay up to 0.23 e from those of our DFT code (about 6% of Si's, and 10% of H's). ", "in_order": [{"state": "the surface before the step", "is": "a minimum", "bonded_neighbours_Å": {"Ge115": "O103 1.80, O132 1.87, O127 1.87, O138 1.87, O133 1.87", "O139": "Ge121 1.79, Ge126 1.79"}, "bader_charges_e": {"Ge115": 2.5, "O139": -1.21}, "gap_eV": {"r²SCAN+rVV10": 2.26, "HSE06-D3(BJ)": 3.49}, "band_edges_from_the_vacuum_eV": {"r²SCAN+rVV10": {"highest_filled": -8.28, "lowest_empty": -6.02}, "HSE06-D3(BJ)": {"highest_filled": -9.17, "lowest_empty": -5.68}}, "dipole_e_Å": -0.01}, {"state": "the arriving gas", "is": "a molecule of F₂", "lengths_Å": {"F145–F146": 1.4}, "bonded_neighbours_Å": {"F145": "F146 1.40", "F146": "F145 1.40"}, "bader_charges_e": {"F145": 0.0, "F146": 0.0}, "homo_lumo_gap_eV": {"r²SCAN+rVV10": 4.66, "HSE06-D3(BJ)": 7.13}}, {"state": "the adsorbed complex", "is": "a minimum off the path, the lowest that was found with the gas whole, which may lie at another site", "energy_eV": -0.3, "lengths_Å": {"F145–F146": 1.41, "F145–Ge115": 2.5, "F146–Ge115": 3.29}, "bonded_neighbours_Å": {"Ge115": "O103 1.81, O138 1.86, O133 1.87, O132 1.87, O127 1.87", "F145": "F146 1.41", "F146": "F145 1.41"}, "bader_charges_e": {"Ge115": 2.51, "F145": -0.04, "F146": 0.03, "sum over the atoms from the gas": -0.01}, "gap_eV": {"r²SCAN+rVV10": 1.51, "HSE06-D3(BJ)": 3.4}, "dipole_e_Å": 0.09}, {"state": "the path's start", "is": "no minimum, but the point from which DFT's free relaxation began, as the potential's search placed it", "energy_eV": -0.1, "lengths_Å": {"F145–F146": 1.4, "Ge115–F145": 3.65, "O139–F146": 2.87}}, {"state": "the path's end", "is": "a minimum", "energy_eV": -2.56, "lengths_Å": {"F145–F146": 2.57, "Ge115–F145": 3.37, "O139–F146": 3.04}, "bonded_neighbours_Å": {"Ge115": "F146 1.74, O133 1.88, O138 1.88, O132 1.91, O127 1.91, O103 2.01", "O139": "Ge126 1.78, Ge121 1.78", "F145": "O142 1.42", "F146": "Ge115 1.74"}, "bader_charges_e": {"Ge115": 2.6, "O139": -1.2, "F145": -0.12, "F146": -0.71, "sum over the atoms from the gas": -0.83}, "gap_eV": {"r²SCAN+rVV10": 2.3, "HSE06-D3(BJ)": 3.53}, "dipole_e_Å": -0.13, "other_bonds_since_the_reactants": "Ge115–F146 and O142–F145 formed"}]}, "structures": {"about": "Positions in Å of the reacting groups and the atoms that hold them, with the vacuum along +z. The minima and saddles are r²SCAN+rVV10's. The slab is periodic in its plane, so two bonded atoms may be printed a cell apart.", "the path's start": "O103 8.80 2.52 14.68; Ge115 8.80 2.51 16.48; Ge121 11.79 0.83 16.87; Ge126 9.46 -0.85 16.87; O127 9.29 4.29 16.77; O132 6.96 2.61 16.78; O133 10.64 2.42 16.77; O138 8.32 0.74 16.77; O139 10.63 -0.02 17.93; O142 6.98 5.03 17.94; F145 9.30 1.77 20.01; F146 10.14 0.83 20.63", "the path's end": "O103 8.79 2.52 14.75; Ge115 8.82 2.49 16.76; Ge121 11.77 0.85 16.86; Ge126 9.45 -0.83 16.86; O127 9.29 4.34 16.73; O132 6.91 2.62 16.73; O133 10.70 2.44 16.66; O138 8.27 0.69 16.66; O139 10.61 0.01 17.93; O142 6.89 5.16 17.96; F145 7.39 4.46 19.09; F146 8.86 2.43 18.50"}, "run_times": ["search for the step's paths with the learned potential PET-MAD and D3(BJ) (146 atoms): 1,136 s on 16 vCPUs (AMD EPYC).", "starts for a second search with the learned potential PET-MAD and D3(BJ) (146 atoms): 412 s on 8 vCPUs (AMD EPYC).", "searches for saddles and their ends with a learned potential, and not DFT (146 atoms): 16 s on one shared H100.", "single points on a second search's paths with the learned potential PET-MAD and D3(BJ) (146 atoms): 68 s on 4 vCPUs (AMD EPYC).", "r²SCAN+rVV10 relaxation in VASP, with the learned potential PET-MAD choosing the steps, 5 runs (144 to 146 atoms): 661 to 1,269 s each on 32 vCPUs (AMD EPYC, Intel Xeon).", "r²SCAN+rVV10 single point in VASP, after a rough start in RPBE, 7 runs (144 to 146 atoms): 453 to 731 s each on 32 vCPUs (AMD EPYC, Intel Xeon).", "r²SCAN+rVV10 relaxation of a molecule in VASP, with the learned potential PET-MAD choosing the steps (2 atoms): 123 s on 8 vCPUs (AMD EPYC).", "r²SCAN+rVV10 single point of a molecule in VASP, after a rough start in RPBE (2 atoms): 95 s on 8 vCPUs (AMD EPYC).", "r²SCAN+rVV10 search for saddles and their ends in VASP, with the learned potential PET-MAD choosing the steps (146 atoms): 2,847 s on 32 vCPUs (AMD EPYC).", "search for the lowest product with the learned potential PET-MAD and D3(BJ) (146 atoms): 266 s on 16 vCPUs (AMD EPYC).", "first guesses at the step's saddles with the learned potential PET-MAD and D3(BJ) (146 atoms): 264 s on 16 vCPUs (Intel Xeon).", "relaxations with a learned potential, and not DFT (146 atoms): 38 s on one shared H100.", "checks of the proposed structures with the learned potential PET-MAD and D3(BJ) (146 atoms): 18 s on 8 vCPUs (AMD EPYC).", "rev-vdW-DF2 single point in VASP, after a rough start in RPBE, 4 runs (144 to 146 atoms): 574 to 853 s each on 16 vCPUs (AMD EPYC, Intel Xeon).", "RPBE single point in VASP, after a rough start in RPBE, 4 runs (144 to 146 atoms): 414 to 727 s each on 16 vCPUs (AMD EPYC, Intel Xeon).", "HSE06-D3(BJ) single point in VASP, after a rough start in RPBE, 4 runs (144 to 146 atoms): 896 to 1,445 s each on 32 vCPUs (AMD EPYC).", "rev-vdW-DF2 single point of a molecule in VASP, after a rough start in RPBE (2 atoms): 82 s on 8 vCPUs (AMD EPYC).", "RPBE single point of a molecule in VASP, after a rough start in RPBE (2 atoms): 48 s on 8 vCPUs (AMD EPYC).", "HSE06-D3(BJ) single point of a molecule in VASP, after a rough start in RPBE (2 atoms): 30 s on 8 vCPUs (AMD EPYC).", "r²SCAN+rVV10 force constants by finite differences in VASP, 3 runs (144 to 146 atoms): 10,242 to 19,162 s each on 32 vCPUs (AMD EPYC, Intel Xeon).", "r²SCAN+rVV10 force constants by finite differences in VASP (2 atoms): 323 s on 8 vCPUs (AMD EPYC)."]}